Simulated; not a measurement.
{"formula": "ZnTeO4", "space_group": "P2/c", "property": "quasiparticle band gap", "method": {"name": "G₀W₀ from r²SCAN with the DFT code's correction for the incomplete basis and the self-energy's off-diagonal terms, without phonons or spin–orbit coupling, but for the values that name the coupling", "program": "The DFT code, with the basis correction and the off-diagonal terms from", "known_error": "In our tests on 8 compounds of Zn, G₀W₀ from r²SCAN with the basis correction and the self-energy's diagonal alone missed 4 measured band gaps by 0.3 eV on average (by 11% in the median) and by 0.6 at worst, and was too wide in 3 and too narrow in 1. It lay from 0.13 eV below to 1.20 eV above the 4 measured optical gaps, which excitons can lower, and differed from them by 18% in the median. Spin–orbit coupling was included in those tests. This record also has the off-diagonal terms, which usually narrow the gaps of Zn's oxides. With them and with spin–orbit coupling, in 3 compounds of Zn, G₀W₀ from r²SCAN missed 3 measured band gaps by 0.2 eV on average (by 9% in the median) and by 0.3 at worst, and was too wide in 2 and too narrow in 1."}, "notes": ["For the gap with spin–orbit coupling, each band edge is moved as the coupling moves it in r²SCAN.", "Excitons absorb light below this gap: by some tens of meV in a covalent semiconductor, by up to several tenths of an eV in an oxide, and by 1 to 4 eV where molecular ions or separate groups, such as NO₂⁻ or VO₄³⁻, hold them.", "Coordinates of k are in the reciprocal axes of the conventional cell."], "values": {"band_gap_eV": 3.34, "gap_type": "indirect", "valence_top_at": "zone-boundary point k = (0.5, 0, 0)", "conduction_bottom_at": "Γ", "least_direct_gap_eV": 3.53, "least_direct_gap_at": "Γ", "numerical_error_eV": 0.25, "quasiparticle_weight_at_valence_top": 0.77, "quasiparticle_weight_at_conduction_bottom": 0.82, "gap_between_the_same_states_in_r²SCAN_eV": 1.49, "gap_between_the_same_states_with_bare_exchange_eV": 11.5, "band_gap_with_spin_orbit_eV": 3.35, "least_direct_gap_with_spin_orbit_eV": 3.54}, "structure": {"cell": {"a": 4.702, "b": 5.661, "c": 5.042, "beta": 94.15}, "sites": [["Zn", "2e", 0, 0.1541, 0.25], ["Te", "2f", 0.5, 0.6639, 0.25], ["O", "4g", 0.2406, 0.1236, 0.5921], ["O", "4g", 0.2817, 0.3962, 0.0624]], "relaxed_in": "r²SCAN", "starting_structure": "a calculated one, made by putting other elements into a structure from the Materials Project or the Crystallography Open Database and relaxing it with the learned potential PET-OMat"}, "ground_state": {"method": "r²SCAN", "program": "dft", "energy_above_hull_meV_per_atom": 0, "band_gap_eV": 1.49, "band_gap_with_spin_orbit_eV": 1.5, "magnetic_order": "none"}, "notes_on_the_results": {"notes": ["On 128 k-points, with the screening and the empty bands cut off at 100 eV, G₀W₀'s gap is an unconverged 3.21 eV between the two states that form the edges with the basis correction, but before the bands mix. Extrapolating the mesh, from 48 and 128 points, changes that by −0.01 eV. The DFT code's own correction for the incomplete basis, taken from two further runs on that finer mesh, one without it and one with it and with the program's own choice of bands and screening cutoff, changes it by +0.24 eV. The self-energy's off-diagonal terms, which let the bands mix, are from one more run on that mesh, and change the gap by −0.10 eV. The numerical error is about ±0.25 eV, mostly from the basis. The basis's share of that error isn't measured for this crystal, but is taken as 40% of the correction, and at least 0.25 eV. That of the mixing isn't estimated, and is left out.", "G₀W₀ more than doubles r²SCAN's gap, so it depends more than usual on that start. In our tests on 14 such crystals (with an extrapolated basis), a start from HSE06 gave 0.1 to 1.3 eV more, with a median of 0.45.", "Where r²SCAN mixes Zn's filled 3d levels into the valence top, the off-diagonal terms can undo part of that and raise the top, though no second code has checked by how much.", "The weights Z, the gaps between the same states and any remark on the bands' order are for the states before they mix.", "The compact d levels of Zn converge very slowly with the basis in GW, so where they form a band edge, the gap rests on the DFT code's correction for that basis, and may be off by a few tenths of an eV. Its accuracy isn't established for Zn, where the error may be larger.", "Spin–orbit coupling changes r²SCAN's gap by under 0.02 eV.", "The quasiparticle equation is linearised, but for the off-diagonal terms' effect, which is the difference between its roots with and without them. The weights Z are from the runs without the basis correction.", "The DFT code gives the quasiparticle levels and their correction for the basis, and our own scripts extrapolate them in k-points and interpolate them onto a denser mesh of k-points."]}, "run_times": {"this_property": ["G₀W₀@r²SCAN quasiparticle energies with their ground state (12 atoms, 48 k-points, 356 bands, 100 eV screening cutoff): 41 s on 4 vCPUs (AMD EPYC).", "G₀W₀@r²SCAN quasiparticle energies with their ground state (12 atoms, 128 k-points, 356 bands, 100 eV screening cutoff): 42 s on 16 vCPUs (Intel Xeon).", "r²SCAN single point with band energies (12 atoms, 72 k-points, bands at 47 k-points): 8 s on 4 vCPUs (AMD EPYC).", "G₀W₀@r²SCAN quasiparticle energies without the basis correction, with their ground state (12 atoms, 128 k-points, 356 bands, 100 eV screening cutoff): 2.4 min on 4 vCPUs (Intel Xeon).", "G₀W₀@r²SCAN quasiparticle energies with the basis correction, with their ground state (12 atoms, 128 k-points, 243 bands, 100 eV screening cutoff): 3.5 min on 4 vCPUs (Intel Xeon).", "G₀W₀@r²SCAN quasiparticle energies with the basis correction and off-diagonal terms, with their ground state (12 atoms, 128 k-points, 243 bands, 100 eV screening cutoff): 5.6 min on 4 vCPUs (Intel Xeon).", "r²SCAN+SOC single point with band energies (12 atoms, 72 k-points, with a search for the band edges over many further k-points): 16 s on 16 vCPUs (Intel Xeon).", "Together these used 65 vCPU-minutes."]}}